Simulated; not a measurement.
{"formula": "BaFe2IrO6(O2)", "space_group": "C2/m", "property": "relaxed structure and formation energy", "method": {"name": "r²SCAN+U (U = 2.5 eV on Fe)", "program": "dft", "known_error": "On oxides and halides with a U in our tests, it missed measured formation enthalpies by 0.03 eV per atom and volumes by 1% on average. Its competing phases and elements may have used any of our builds. Put on one zero, their energies agreed within 0.13 meV per atom in nine of ten, but about one magnetic run in fifty ended in another state."}, "notes": ["A learned potential took the relaxation's first steps, and DFT finished it. No distortion of lower symmetry was looked for, except any that an order of spins or orbitals brings, so the crystal may be unstable against one.", "The values with spin–orbit coupling rest on a further run, with no atom moved and the spins started along c. All the others leave it out.", "The hull is built from a list of measured and predicted phases of these elements, in the same method. Most of those were relaxed by a learned potential and then loosely by DFT, which in a few left the potential's cell as it was.", "The energies of the metals with a U, and of O₂, F₂ and Cl₂, each have a shift that is fitted to measured formation enthalpies.", "A label such as O1 counts that element's sites, in the structure's order.", "The formation energy is relative to bcc Ba, Fe's fitted energy, fcc Ir and O₂'s fitted energy.", "Our list of phases has no other structure of this formula, so none was compared.", "Its two gaps alone don't show whether spin–orbit coupling has inverted the bands.", "The magnetic orders were compared without spin–orbit coupling, which is strong on Ir, and can change which is lowest.", "r²SCAN+U can choose the wrong magnetic order, or give one to a crystal that really has none."], "caution": "Some of these results are doubtful; see the notes after them.", "structure": {"cell": {"a": 6.614, "b": 6.36, "c": 7.417, "beta": 91.72}, "sites": [["Ba", "2a", 0, 0, 0], ["Fe", "4i", 0.4813, 0, 0.6893], ["Ir", "2c", 0, 0, 0.5], ["O", "4i", 0.2901, 0, 0.4925], ["O", "4i", 0.4043, 0, 0.9486], ["O", "8j", 0.0147, 0.203, 0.6918]], "relaxed_in": "r²SCAN+U (U = 2.5 eV on Fe)", "before_relaxation": {"source": "a calculated one from the Alexandria database", "space_group": "C2/m", "cell": {"a": 6.684, "b": 6.468, "c": 7.539, "beta": 90.15}, "sites": [["Ba", "2a", 0, 0, 0], ["Fe", "4i", 0.4833, 0, 0.6877], ["Ir", "2c", 0, 0, 0.5], ["O", "4i", 0.2911, 0, 0.4937], ["O", "4i", 0.406, 0, 0.948], ["O", "8j", 0.0067, 0.2027, 0.6908]]}}, "values": {"formation_energy_eV_per_atom": -1.428, "energy_above_hull_meV_per_atom": 153, "band_gap_eV": 0.0, "states_at_fermi_level_per_eV_per_atom": 0.07, "unenhanced_sommerfeld_coefficient_mJ_per_K2_per_mol_of_atoms": 0.17, "density_g_per_cm3": 6.06, "volume_Å3_per_atom": 13.0, "magnetic_order": "antiferromagnetic", "kind_of_order_is_decided_in_this_method": true, "net_moment_μB_per_formula_unit": 0.0, "formation_energy_with_spin_orbit_eV_per_atom": -1.435, "band_gap_with_spin_orbit_eV": 0.3, "dimensions_of_bonding": 3, "is_polar": false, "nearest_neighbours_Å": {"O–O": 1.46, "Fe–O": 1.9, "Ir–O": 1.92, "Ba–O": 2.63}, "neighbours": {"Ba": "10 O (4 at 2.63, 2 at 2.71 and 4 at 3.26 Å)", "Fe": "5 O (3 at 1.90, 1 at 2.00 and 1 at 2.06 Å) [1 more O at 2.77 Å]", "Ir": "6 O at 1.92 Å [IrO₆ octahedron, angles 84 to 96°]", "O1": "2 Fe at 1.90 and 2.06 Å and 1 Ir at 1.92 Å", "O2": "1 O at 1.46 Å, 1 Fe at 2.00 Å (O–O–Fe 105°) and 3 Ba (1 at 2.71 and 2 at 3.26 Å)", "O3": "1 Fe at 1.90 Å, 1 Ir at 1.92 Å (Fe–O–Ir 131°) and 1 Ba at 2.63 Å"}, "shortest_distances_of_other_pairs_Å": {"Fe–Fe": 2.83, "Fe–Ir": 3.44, "Ba–Ir": 3.71, "Ba–Fe": 3.93}, "lowest_mixture_of_other_formulas": [{"formula": "Fe2O3", "space_group": "R-3c", "share_of_atoms": 0.417, "formation_energy_eV_per_atom": -1.703, "structure_is_from": "the Materials Project"}, {"formula": "Ba4Ir6O19", "space_group": "I23", "share_of_atoms": 0.242, "formation_energy_eV_per_atom": -1.671, "structure_is_by_analogy": true}, {"formula": "Ba3Ir2O9", "space_group": "R-3c", "share_of_atoms": 0.233, "formation_energy_eV_per_atom": -2.007, "structure_is_from": "Alexandria"}, {"formula": "O2", "share_of_atoms": 0.108}], "energy_above_that_mixture_meV_per_atom": 153}, "notes_on_the_results": {"notes": ["The states at the Fermi level are averaged over about 0.1 eV. Its bands overlap so little that this average may be what gives it most of them, so they and the Sommerfeld coefficient are only rough.", "In a separate calculation of its elastic constants at 0 K, a strain lowered the structure's energy, so it came out mechanically unstable. These values are for it undistorted.", "Through its 10 O, Ba shares edges with 6 Ba, 4 Fe and 2 Ir, and corners with 2 Fe. Through its 5 O, Fe shares edges with 2 Ba and 1 Fe, and corners with 1 Ba and 4 Ir. Through its 6 O, Ir shares edges with 2 Ba, and corners with 8 Fe.", "Occupations of the d shells' natural orbitals, out of 1 for each spin, with U = 2.5 eV on Fe: Fe, majority 0.99 × 4, 0.96 and minority 0.29, 0.22, 0.17, 0.13, 0.10.", "The electrons with a U may settle in several states, and this is the lowest that a search found in this cell.", "Any gap is under 0.05 eV, as the valence and conduction bands touch or nearly do.", "The crystal comes out as a metal with its U, which suits insulators: a U favours moments, and an order of charges or orbitals that would open a gap can be missed."]}, "run_times": {"relaxation_and_ground_state": ["The learned potential PET-OMat, first guess at the structure, which DFT may not use (12 atoms): 17 s on 4 vCPUs (AMD EPYC).", "r²SCAN+U single point (12 atoms, 75 k-points, spin-polarised): 32 s on 4 vCPUs (AMD EPYC).", "r²SCAN+U single point (24 atoms, 98 k-points, spin-polarised, light settings): 20 s on 16 vCPUs (AMD EPYC).", "r²SCAN+U search for the lowest filling of the orbitals, 2 runs (spin-polarised, light settings): 11 s (12 atoms, 16 k-points) and 23 s (24 atoms, 15 k-points) on 4 vCPUs (AMD EPYC).", "r²SCAN+U single point, 5 runs: from 12 s (24 atoms, 16 k-points, spin-polarised, light settings) to 17 s (12 atoms, 75 k-points, spin-polarised) on 4 vCPUs (AMD EPYC), summing to 73 s.", "r²SCAN+U single point, 19 runs (spin-polarised): from 8 s (12 atoms, 192 k-points, light settings) to 37 s (24 atoms, 288 k-points) on 16 vCPUs (AMD EPYC), summing to 5.2 min.", "r²SCAN+U relaxation, 3 runs (spin-polarised): from 29 s (12 atoms, 256 k-points, 7 steps) to 63 s (24 atoms, 288 k-points, 5 steps) on 16 vCPUs (AMD EPYC), summing to 2.0 min.", "r²SCAN+U single point with band energies, 3 runs (24 atoms, 288 k-points, spin-polarised): from 49 s (bands at 37 k-points) to 1.7 min (bands at 232 k-points) on 16 vCPUs (AMD EPYC), summing to 3.5 min.", "r²SCAN+U single point with density of states (24 atoms, 98 k-points, 784-point k-mesh for the density of states, spin-polarised): 90 s on 16 vCPUs (AMD EPYC).", "r²SCAN+U+SOC single point with density of states (24 atoms, 98 k-points, 784-point k-mesh for the density of states): 3.1 min on 16 vCPUs (AMD EPYC).", "r²SCAN+U+SOC single point with band energies, 2 runs (24 atoms, 98 k-points): 64 s (bands at 12 k-points) and 70 s (with a search for the band edges over many further k-points) on 16 vCPUs (AMD EPYC).", "Together these used 5.0 vCPU-hours."]}}